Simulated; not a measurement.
{"conductor": "CuAl2 (θ phase)", "boundary": "(301)[010] symmetric tilt boundary", "disorientation_deg": 45, "series": ["The resistance of grain boundaries in CuAl2 (θ phase): symmetric tilt about [010]", "The resistance of grain boundaries in CuAl2 (θ phase): twins by 180° about the boundary's normal", "The resistance of the (301)[010] symmetric tilt boundary in θ phase conductors"], "method": "Landauer transmission at zero bias between two semi-infinite perfect crystals, from plane-wave PAW DFT in our DFT code, in r²SCAN, PBEsol and LAK (the meta-GGA of Lebeda, Aschebrock and Kümmel), all on one structure. The junction's potential comes from a slab of 160 atoms, with about 15 Å or more of each crystal, k-points that span 38 Å or more, a Gaussian smearing of 0.1 eV and no search for lower electronic states. The program then solved that slab again with Fermi–Dirac occupations at 300 K, on k-points that it chose for an error of 1% in the resistance (134 inequivalent ones in r²SCAN, where the table of runs counts the first run's). Each crystal's potential comes from a bulk run of its own. The plane waves fade out smoothly around 450 eV in r²SCAN, 360 eV in PBEsol and 570 eV in LAK. The conductance per area, G, is averaged over the electrons' energies at 300 K, with the atoms at rest, and is summed over 996 inequivalent k-points in r²SCAN, which the program refined. With G₁ and G₂ the perfect crystals' ballistic conductances, the specific resistance is 1/G − (1/G₁ + 1/G₂)/2, a formula that takes the arriving electrons' directions to be randomised. 1 fΩ m² is 10⁻¹⁵ Ω m².", "structure_found_by": "The clean boundary is flat, ordered and at 0 K. 3,128 trials on interatomic potentials, ranked by the learned potential PET-MAD, proposed its forms, at the crystal's own composition. r²SCAN relaxed the best in a periodic bicrystal, whose boundaries are about 13 Å apart, and this is the lowest that ended soundly, or the simplest that ties with it. It was then set between two perfect crystals at r²SCAN's lattice, which were held at the offset of that bicrystal's grains, and r²SCAN relaxed the 20 Å between them again, in a slab with about 7 Å or more of each.", "tests": "On 15 ordered grain boundaries in 11 conductors, 25 Å of each crystal in the slab changed the resistance by at most 0.5%. Relaxing a region about 10 Å thicker around each of those boundaries changed its resistance by at most 2%. As a second code, SIESTA with TBtrans repeated 200 of our smaller ordered boundaries in PBEsol, on the same structures and by the same formula. Of those, 95 had a guest, and 183 were drawn at random. It gave no result on 2 more. Our DFT code's whole resistance differed from SIESTA's by a median 1.3%, and by at most 20%.", "lab_check": "We found no usable measurement of the resistance of a boundary or fault in such a compound. On elemental metals' clean boundaries this method missed its lab check, as in earlier studies, since real polycrystals resisted up to several times as much.", "doubts": ["Some of these results are doubtful; see the notes after them."], "results": {"r²SCAN": {"specific_resistance_fOhm_m2": 0.964, "conductance_per_fOhm_m2": 0.4937, "perfect_crystal's_ballistic_conductance_per_fOhm_m2": 0.941, "percent_of_channels_reflected": 47.6, "program's_estimate_of_the_k_sum's_error_in_the_conductance_percent": 0.7}, "PBEsol": {"specific_resistance_fOhm_m2": 0.874, "conductance_per_fOhm_m2": 0.5271, "perfect_crystal's_ballistic_conductance_per_fOhm_m2": 0.978, "percent_of_channels_reflected": 46.1, "program's_estimate_of_the_k_sum's_error_in_the_conductance_percent": 0.7}, "LAK": {"specific_resistance_fOhm_m2": 1.0, "conductance_per_fOhm_m2": 0.4794, "perfect_crystal's_ballistic_conductance_per_fOhm_m2": 0.924, "percent_of_channels_reflected": 48.1, "program's_estimate_of_the_k_sum's_error_in_the_conductance_percent": 0.7}}, "range_across_methods_as_percent_of_their_mean": 13.7, "resistivity_that_one_such_boundary_across_a_line_every_10_nm_would_add_uOhm_cm": {"r²SCAN": 9.64, "PBEsol": 8.74, "LAK": 10.0}, "copper_calculated_likewise": {"boundary": "Σ5 (210)[001] symmetric tilt boundary", "specific_resistance_fOhm_m2": {"r²SCAN": 0.142, "PBEsol": 0.14, "LAK": 0.146}, "this_boundary's_over_that": {"r²SCAN": 6.8, "PBEsol": 6.2, "LAK": 6.8}}, "the_boundary": {"about": "In r²SCAN, for the clean boundary in the periodic bicrystal. A bond joins unlike atoms within 3.2 Å. An atom is disturbed if its neighbours lie, as a root mean square, over a tenth of the shortest bond from their places in either grain.", "lattice_constants_A": [6.001, 6.001, 4.8], "energy_J_m2": 0.508, "excess_volume_A3_per_A2": -0.04, "repeat's_area_A2": 46.8, "the_boundary's_plane_is": "a glide plane", "disturbed_atoms_per_nm2": 51.3, "net_bonds_missing_per_nm2": -8.5, "shortest_distances_A": {"bicrystal": {"Al–Al": 2.63, "Al–Cu": 2.41, "Cu–Cu": 2.37}, "bulk": {"Al–Al": 2.7, "Al–Cu": 2.56, "Cu–Cu": 2.4}}}, "its_electrons": {"method": "r²SCAN", "percent_reflected_at_0.15_eV_below_the_Fermi_level_at_it_and_0.15_eV_above": [48, 48, 48], "least_and_most_Bader_charge_e": {"between_the_crystals": {"Cu": [-2.35, -1.69], "Al": [0.67, 1.35]}, "in_the_lower_crystal": {"Cu": -2.1, "Al": 1.06}}}, "structure": {"repeat_in_the_plane_A": [[6.0014, 0.0, 0.0], [-3.0007, 7.7999, 0.0]], "lower_crystal": {"fills_the_heights_below_A": 3.003, "vectors_A": [[6.0014, 0.0, 0.0], [3.0007, 7.7999, 0.0], [-3.0007, -3.3696, 1.8465]], "atoms_A": [["Cu", -2.251, 6.427, 5.06], ["Cu", -2.251, 8.642, 5.984], ["Al", 1.706, 4.952, 5.481], ["Al", -3.206, 6.748, 7.41], ["Al", -1.295, 4.533, 6.486], ["Al", -0.205, 7.167, 6.404]]}, "atoms_between_A": [["Cu", 3.752, 2.001, 3.204], ["Al", 1.714, 0.518, 3.638], ["Al", -0.206, 5.69, 3.718], ["Cu", 3.746, 4.213, 4.136], ["Al", -0.211, 2.743, 4.561], ["Al", 4.701, 0.107, 4.634], ["Cu", -2.255, 6.428, 5.062], ["Al", 1.706, 4.956, 5.485], ["Al", 2.778, 2.327, 5.551], ["Cu", 0.741, 0.848, 5.988], ["Al", -0.213, 7.177, 6.388], ["Al", -1.298, 4.545, 6.484], ["Cu", 0.741, 3.062, 6.923], ["Al", 4.682, 1.589, 7.296], ["Al", 2.803, 6.763, 7.422], ["Cu", 0.743, 5.29, 7.829], ["Al", 2.788, 3.811, 8.229], ["Al", 1.679, 1.148, 8.359], ["Cu", 0.757, 7.523, 8.706], ["Al", -0.26, 3.351, 9.2], ["Al", -1.276, 6.059, 9.208], ["Cu", 3.716, 1.928, 9.669], ["Al", 1.845, 5.72, 10.107], ["Al", -0.208, 0.494, 10.218], ["Cu", 3.665, 4.161, 10.556], ["Al", 1.662, 2.592, 11.062], ["Al", -0.06, 7.796, 11.085], ["Al", -0.168, 4.688, 11.573], ["Cu", -1.954, 6.358, 11.686], ["Al", 4.429, 2.324, 12.072], ["Cu", 1.903, 7.074, 12.412], ["Al", 2.45, 4.629, 12.807], ["Al", 0.95, 0.729, 12.973], ["Cu", 0.403, 3.174, 13.368], ["Al", -0.072, 6.224, 13.708], ["Cu", 2.547, 2.458, 14.095], ["Al", 4.333, 0.788, 14.208], ["Al", 4.441, 3.896, 14.695], ["Al", 3.162, 6.492, 14.718], ["Cu", 2.165, 0.261, 15.225], ["Al", 1.292, 4.394, 15.563], ["Al", 0.345, 1.82, 15.673], ["Cu", -0.785, 5.828, 16.112], ["Al", 3.225, 2.159, 16.573], ["Al", 1.24, 7.251, 16.581], ["Cu", -0.743, 3.623, 17.074], ["Al", 3.179, 5.048, 17.422], ["Al", -1.713, 7.711, 17.551], ["Cu", 5.244, 1.39, 17.951], ["Al", 1.303, 2.863, 18.359], ["Al", 0.181, 5.489, 18.485], ["Cu", 2.242, 6.962, 18.857], ["Al", 3.203, 0.645, 19.296], ["Al", 4.288, 3.277, 19.393], ["Cu", 2.242, 4.748, 19.793], ["Al", -1.723, 6.227, 20.23], ["Al", 0.205, 1.056, 20.296], ["Cu", 2.246, 2.529, 20.719], ["Al", 0.2, 4.007, 21.147], ["Al", 1.29, 6.643, 21.22], ["Cu", 2.245, 0.313, 21.645], ["Al", 4.295, 1.79, 22.063], ["Al", 3.214, 4.418, 22.143], ["Cu", -0.749, 5.901, 22.577]], "upper_crystal": {"fills_the_heights_above_A": 22.777, "vectors_A": [[-6.0014, 0.0, 0.0], [-3.0007, -7.7999, 0.0], [3.0007, 3.3696, 1.8465]], "atoms_A": [["Cu", 5.251, 1.373, 17.951], ["Cu", 5.251, -0.842, 18.874], ["Al", 1.295, 2.848, 18.371], ["Al", 6.207, 1.052, 20.3], ["Al", 4.296, 3.267, 19.377], ["Al", 3.206, 0.633, 19.294]]}}, "notes_on_the_results": {"doubts": ["Its disturbed atoms lie in separate layers, or spread over more than 9 Å, so it may include a fault beside the named boundary, and its values are those of the whole."]}, "run_times": ["r²SCAN relaxation between two leads, in our DFT code (110 atoms): 9 s on one H200.", "r²SCAN transmission in our DFT code (160 atoms): 286 s on one H200.", "PBEsol transmission in our DFT code (160 atoms): 186 s on one H200.", "LAK transmission in our DFT code (160 atoms): 376 s on one H200."]}